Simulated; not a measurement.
{"material": "A free film of monoclinic (P2₁/c) HfO2 with (111) faces, 5 layers of cations thick, at -3% biaxial strain, bare", "series": ["A free film of monoclinic (P2₁/c) HfO2 with (111) faces, 5 layers of cations thick, bare. What changes is the strain.", "A free film of HfO2 with faces that come from the fluorite cube's {111}, 5 layers of cations thick, at -3% biaxial strain, bare. What changes is the phase and its face.", "A free film of a compound in the phase monoclinic (P2₁/c) with (111) faces, 5 layers of cations thick, at -3% biaxial strain, bare. What changes is the compound."], "method": "Plane-wave PAW DFT in VASP 6.6.1, with static nuclei and a 600 eV cutoff, on a neutral periodic film of Hf20O40 with 14 Å of vacuum and a dipole correction. It was cut from the crystal's r²SCAN+rVV10 structure (indexed on a cell of 5.087, 5.183 and 5.249 Å at 90.0°, 99.3° and 90.0°), with a face of 7.044 × 7.155 Å at 114.9°. Energies are on a 1×2 k-mesh that is shifted off Γ. Levels are on a 2×2 one with Γ, which can miss a band's edge, and so are HSE06's energies, as differences from r²SCAN+rVV10's. One-shot HSE06 is HSE06's energy and levels on r²SCAN+rVV10's orbitals, without self-consistency. There is no vibrational energy, substrate or electrode. The learned potential PET-MAD, with an electrostatic term of ours, relaxed 262 arrangements of a face on 1 cut between the layers of cations, with the inside held, and then 10 whole films. It also relaxed 3 starts made from the forms that like films take at another thickness or strain, in a smaller cell or in a like compound. With steps from PET-MAD, r²SCAN+rVV10 relaxed 1 structure. No larger cell was searched, and no other phase unless this film or a like one fell into it. Every atom was free, with no symmetry. The other functionals' values are single points on that structure and on its crystal's. By our own marks, a film keeps its phase if at most a twentieth of its middle layers' bonds break, as few are new, and as vectors they lie within 0.42 Å of the crystal's on average. A bond that moves by over 1.2 Å counts as broken.", "known_errors": ["r²SCAN+rVV10's bare surface energies, as means over Wulff shapes, against 17 measured on oxides, nearly all by calorimetry on powders: 28% off on average (our mark is 25%), and 7 are too large in size; the changes between them are 79% off (mark 50%), and 37 of 49 go the right way. This missed our marks. The measurements disagree too: monoclinic ZrO2 has 3.45 J/m² by its heat of solution (Radha et al., 2009), and 1.93 by that of adsorbing water (Drazin and Castro, 2015).", "r²SCAN+rVV10's shifts of the outer atoms, against 18 from diffraction on TiO2, Al2O3, MgO and ZnO: 64% off on average (our mark is 40%), and 12 are too large in size; 16 of 18 have the right sign. This missed our marks.", "The crystals' ionisation energies in HSE06, one-shot or self-consistent, against 9 from photoemission on oxides and GaN: 7% off on average (our mark is 10%), and 3 are too large in size; the changes between them are 71% off (mark 50%), and 24 of 27 go the right way. This missed our marks.", "A search with twice the effort, from another seed, found a lower form, by over 0.02 J/m², in 0 of 40 bare films that keep their phase. The largest gain was 0.00 J/m², or 0% of their mean surface energy.", "The records give the forms so found, but a film with no such start may have missed as much.", "In PBEsol, Quantum ESPRESSO's energies for each area differ from VASP's by 1.1% on average, in 82 of our bare films.", "On average over the 348 of our bare HfO2 films that had both, one-shot HSE06 differs from self-consistent HSE06 by 0.3% in the energy for each area, +0.05 eV (+0.6%) in the ionisation energy and +0.13 eV (+2.5%) in the gap.", "Another code, our DFT code, with its own PAW files, puts the polar, antipolar and tetragonal crystals' r²SCAN+rVV10 energies over the monoclinic's within 2.1 meV per cation of VASP's, and within 3.5%."], "thickness_at_the_crystal's_density_nm": 1.44, "r²SCAN+rVV10_phase": "Of the 56 bonds that its middle has as cut, it has broken 0, and it has made 0 new. As vectors they lie 0.28 Å from the crystal's. The coordination there is 6.6. So it keeps its phase.", "energies": {"about": "The film's energy over that of its crystal under the same strain, for the area of its two faces, so it's their mean.", "surface_energy_J_per_m2": {"r²SCAN+rVV10": 1.641, "r²SCAN": 1.371, "PBEsol": 1.308, "LDA": 1.577, "one-shot HSE06": 1.214, "spread_as_percent_of_the_main_value": 26}, "the_compound's_usual_phase": "monoclinic (P2₁/c)", "the_film's_energy_over_that_phase's_crystal_meV_per_cation": {"r²SCAN+rVV10": 540.2, "r²SCAN": 478.4, "PBEsol": 448.0, "LDA": 491.0, "one-shot HSE06": 430.8}, "its_own_crystal's_part_of_that_meV_per_cation": {"r²SCAN+rVV10": 72.0, "r²SCAN": 87.2, "PBEsol": 74.8, "LDA": 40.9, "one-shot HSE06": 84.3}}, "r²SCAN+rVV10_stress": {"about": "The film's stress beyond its crystal's, as the mean of its two faces. It's positive where a face would shrink, and x is along the cell's first axis.", "surface_stress_N_per_m": {"xx": 7.16, "yy": 1.49, "xy": -2.76}, "the_crystal's_own_GPa": {"xx": -14.22, "yy": -9.07, "xy": 2.47}}, "levels_eV": {"the_top's_vacuum_over_the_bottom's": {"r²SCAN+rVV10": 0.0, "r²SCAN": 0.0, "PBEsol": 0.0, "LDA": 0.0}, "about_the_edges": "Against the vacuum beside each face. The film's own edges are its last filled and first empty levels, wherever in the film they lie. The crystal's edges are those of the bulk, placed by the mean potential at the middle layers' cations, so they leave out surface states and confinement.", "the_film's_own_edges": {"r²SCAN+rVV10": {"top": {"ionisation_energy": 7.37, "electron_affinity": 2.44}, "bottom": {"ionisation_energy": 7.37, "electron_affinity": 2.44}, "gap": 4.93}, "one-shot HSE06": {"top": {"ionisation_energy": 8.11, "electron_affinity": 1.97}, "bottom": {"ionisation_energy": 8.11, "electron_affinity": 1.97}, "gap": 6.15}}, "the_crystal's_edges": {"r²SCAN+rVV10": {"top": {"ionisation_energy": 7.63, "electron_affinity": 2.66}, "bottom": {"ionisation_energy": 7.63, "electron_affinity": 2.66}, "gap": 4.96}, "one-shot HSE06": {"top": {"ionisation_energy": 8.37, "electron_affinity": 2.2}, "bottom": {"ionisation_energy": 8.37, "electron_affinity": 2.2}, "gap": 6.17}}}, "r²SCAN+rVV10_structure": {"about": "Coordinations are Hoppe's effective ones, with their weighted bond lengths. An anion's charge is Bader's, with its hydrogens'. A face's anions are those down to 1.2 Å under its outer layer of cations.", "space_group_within_0.05_A": "P-1", "its_cut_leaves_two_like_faces": true, "the_crystal": {"coordination": 6.7, "bond_A": 2.107, "bader_charge_e": 2.64, "anions": ["4 O on 3 cations at 2.07 Å, -1.31 e", "4 O on 4 cations at 2.16 Å, -1.34 e"]}, "layers_of_cations_from_the_top": {"coordination": [5.6, 6.6, 6.6, 6.6, 5.6], "bond_A": [2.085, 2.099, 2.099, 2.099, 2.085], "bader_charge_e": [2.62, 2.65, 2.65, 2.65, 2.62]}, "spacings_between_them_A": [2.884, 2.912, 2.912, 2.884], "their_changes_from_the_crystal's_percent": [0.4, 1.4, 1.4, 0.4], "each_face's_anions_and_any_foreign_ones_inside": {"top": ["2 O on 2 cations at 1.99 Å, -1.27 e", "4 O on 3 cations at 2.12 Å, -1.33 e", "2 O on 4 cations at 2.18 Å, -1.34 e"], "bottom": ["2 O on 2 cations at 1.99 Å, -1.27 e", "4 O on 3 cations at 2.12 Å, -1.33 e", "2 O on 4 cations at 2.18 Å, -1.34 e"]}, "cell_A": [[7.044, 0.0, 0.0], [-3.011, 6.491, 0.0], [0.0, 0.0, 27.8]], "fractional_positions": {"O": "0.3431 0.2621 0.7479; 0.9594 0.3493 0.7400; 0.5065 0.9388 0.7377; 0.9478 0.8541 0.7306; 0.1627 0.6768 0.6884; 0.5734 0.5716 0.6871; 0.1093 0.1789 0.6719; 0.7047 0.2541 0.6717; 0.7207 0.9295 0.6439; 0.3274 0.0100 0.6384; 0.8712 0.6141 0.6296; 0.2939 0.5122 0.6232; 0.5156 0.3413 0.5849; 0.9332 0.2325 0.5796; 0.4779 0.8485 0.5711; 0.0808 0.9216 0.5664; 0.0831 0.5939 0.5388; 0.6897 0.6747 0.5347; 0.2330 0.2863 0.5236; 0.6531 0.1819 0.5185; 0.8766 0.0070 0.4815; 0.2967 0.9027 0.4764; 0.8399 0.5141 0.4653; 0.4464 0.5950 0.4612; 0.4489 0.2673 0.4336; 0.0516 0.3403 0.4289; 0.5965 0.9564 0.4204; 0.0141 0.8476 0.4151; 0.2357 0.6767 0.3768; 0.6583 0.5748 0.3704; 0.2022 0.1789 0.3616; 0.8087 0.2593 0.3561; 0.8249 0.9348 0.3283; 0.4202 0.0099 0.3281; 0.9561 0.6172 0.3129; 0.3668 0.5120 0.3116; 0.5817 0.3347 0.2694; 0.0230 0.2501 0.2623; 0.5701 0.8395 0.2600; 0.1862 0.9267 0.2521", "Hf": "0.2684 0.9999 0.7130; 0.7930 0.0501 0.7119; 0.2662 0.4458 0.7062; 0.8444 0.5415 0.7027; 0.6119 0.6568 0.6102; 0.1684 0.7207 0.6066; 0.6432 0.1375 0.6035; 0.1940 0.1970 0.5986; 0.9728 0.3234 0.5039; 0.5270 0.3886 0.5017; 0.0026 0.8003 0.4983; 0.5569 0.8655 0.4961; 0.3357 0.9919 0.4014; 0.8864 0.0513 0.3965; 0.3612 0.4682 0.3934; 0.9176 0.5320 0.3898; 0.6850 0.6473 0.2973; 0.2633 0.7430 0.2937; 0.7365 0.1387 0.2881; 0.2610 0.1889 0.2870"}}, "run_times": ["a crystal's r²SCAN+rVV10 relaxation in VASP, with steps from PET-MAD, 3 runs (12 to 24 atoms): 415 to 482 s each on 16 vCPUs (AMD EPYC).", "a crystal's r²SCAN+rVV10 relaxation in VASP, with steps from PET-MAD, 7 runs (12 atoms): 264 to 944 s each on 8 vCPUs (AMD EPYC).", "a search of the faces with the learned potential PET-MAD, 2 runs (60 atoms): 196 to 459 s each on 16 vCPUs (AMD EPYC).", "a film's r²SCAN+rVV10 relaxation in VASP, with steps from PET-MAD (60 atoms): 845 s on 16 vCPUs (AMD EPYC).", "relaxations with the learned potential PET-MAD (60 atoms): 49 s on 8 vCPUs (AMD EPYC).", "a film's single points in VASP, in r²SCAN+rVV10, r²SCAN, PBEsol and the LDA, with Bader's charges by critic2 (60 atoms): 1,053 s on 16 vCPUs (AMD EPYC).", "a film's one-shot HSE06 single point in VASP, after one in r²SCAN+rVV10 (60 atoms): 899 s on 16 vCPUs (Intel Xeon).", "a crystal's single points in VASP, in r²SCAN+rVV10, r²SCAN, PBEsol and the LDA, with Bader's charges by critic2, 2 runs (12 atoms): 175 to 330 s each on 8 vCPUs (AMD EPYC).", "a crystal's one-shot HSE06 single point in VASP, after one in r²SCAN+rVV10, 3 runs (12 atoms): 135 to 345 s each on 8 vCPUs (AMD EPYC).", "a crystal's single points in VASP, in r²SCAN+rVV10, r²SCAN, PBEsol and the LDA, with Bader's charges by critic2 (12 atoms): 176 s on 16 vCPUs (AMD EPYC)."]}